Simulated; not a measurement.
{"formula": "CrGeRuO6", "space_group": "P4_2nm", "property": "Bader charges", "method": {"name": "r²SCAN+U (U = 1 eV on Cr), with Bader's analysis of the density", "program": "our DFT code", "known_error": "In our tests on over 100 crystals, our DFT code's and VASP's mean charges of an element differed by 0.01 e in the median, and by about 0.3 e at most, in perchlorates, where our DFT code's match a calculation with all the electrons."}, "notes": ["A Bader charge is not an oxidation state: in a salt it's usually smaller, and in an alloy it also counts how the atoms share the space.", "Our own script averages the atoms' charges, and gives any maximum of the density on a bond between two like atoms of a non-metal or metalloid to those atoms.", "The remaining notes are on the crystal's structure and ground state.", "r²SCAN+U can choose the wrong magnetic order, or give one to a crystal that really has none."], "caution": "The crystal's structure or ground state is in some doubt; see the notes after the results.", "values": {"mean_charges_e": {"Cr": 1.96, "Ge": 2.58, "Ru": 2.15, "O": -1.12}, "mean_basin_volumes_Å3": {"Cr": 7.4, "Ge": 6.0, "Ru": 9.9, "O": 11.1}}, "structure": {"cell": {"a": 4.512, "c": 8.808}, "sites": [["Cr", "2a", 0, 0, 0], ["Ge", "2a", 0, 0, 0.3326], ["Ru", "2a", 0, 0, 0.6699], ["O", "4c", 0.191, 0.191, 0.4967], ["O", "4c", 0.1914, 0.1914, 0.1714], ["O", "4c", 0.203, 0.203, 0.833]], "relaxed_in": "r²SCAN+U (U = 1 eV on Cr)", "starting_structure": "a calculated one from the Alexandria database"}, "ground_state": {"method": "r²SCAN+U", "program": "our DFT code", "energy_above_hull_meV_per_atom": 15, "magnetic_order": "ferrimagnetic"}, "notes_on_the_results": {"notes": ["The remaining notes are on the crystal's structure and ground state.", "The crystal has moments on Ru, which has no U, and in our tests on such compounds so narrow a gap in r²SCAN+U was typically a seventh of HSE06's.", "The ground state leaves out spin–orbit coupling, which is strong on Ru, and can change or remove the moments, and with them the order and any gap."]}, "run_times": {"this_property": ["Our DFT code, r²SCAN+U single point with Bader charges (18 atoms, 192 k-points, spin-polarised): 1.9 min on 4 vCPUs (Intel Xeon)."]}}